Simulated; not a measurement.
{"formula": "CaGe2VO6", "space_group": "C2/c", "property": "band gap", "method": {"name": "HSE06, without phonons or spin–orbit coupling", "program": "dft", "known_error": "In our tests on seven magnetic oxides of Ti or V, HSE06's gap was 0.9 to 2.2 eV wider than the measured one."}, "notes": ["HSE06 can hold up moments and open a false gap in a compound that is really a metal, as many with one d electron or a mixed valence are.", "Coordinates of k are in the reciprocal axes of the conventional cell.", "The remaining notes are on the crystal's structure and ground state.", "r²SCAN+U can choose the wrong magnetic order, or give one to a crystal that really has none."], "values": {"band_gap_eV": 1.58, "gap_type": "indirect, but nearly direct", "valence_top_at": "zone-boundary point k = (1, 0, 0)", "conduction_bottom_at": "Γ", "least_direct_gap_eV": 1.59, "least_direct_gap_at": "Γ", "sizes_of_the_largest_moments_within_atomic_spheres_μB": {"V": 2.23}}, "structure": {"cell": {"a": 10.275, "b": 9.012, "c": 5.418, "beta": 104.23}, "sites": [["Ca", "4e", 0, 0.1965, 0.25], ["Ge", "8f", 0.2126, 0.0991, 0.7729], ["V", "4e", 0, 0.5854, 0.25], ["O", "8f", 0.1137, 0.4057, 0.1389], ["O", "8f", 0.134, 0.2604, 0.6514], ["O", "8f", 0.1415, 0.0333, 0.0239]], "relaxed_in": "r²SCAN+U (U = 1 eV on V)", "starting_structure": "a calculated one from the Materials Project"}, "ground_state": {"method": "r²SCAN+U", "program": "dft", "energy_above_hull_meV_per_atom": 62, "band_gap_eV": 0.75, "magnetic_order": "antiferromagnetic"}, "notes_on_the_results": {"notes": ["The remaining notes are on the crystal's structure and ground state.", "The crystal's relaxation began in space group P2_1/c with 40 atoms in the primitive cell, and ended within 0.03 Å of the higher symmetry of space group C2/c."]}, "run_times": {"this_property": ["HSE06 single point with band energies (20 atoms, 36 k-points, bands at 4 k-points, spin-polarised): 39 s on 16 vCPUs (Intel Xeon 6975P-C)."]}}